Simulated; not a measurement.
{"property": "XPS core-level shifts at a defect", "host": "germanium", "formula": "Ge", "space_group": "Fd-3m", "defect": "Si on a site of Ge next to Sn on a site of Ge", "symbol": "Si_Ge–Sn_Ge(0)", "charge": 0, "series": ["Core-level shifts of Si in germanium", "Core-level shifts of Sn in germanium", "Core-level shifts of the host's atoms around a guest on a site of Ge next to Sn on a site of Ge in germanium"], "method": "Every value is calculated by DFT, and not measured, in the plane-wave PAW program VASP 6.6.1. The cell has 216 sites, on the measured lattice (at 298 K, doi:10.1107/S0021889875010965), with one mean-value k-point, a cutoff of 410 eV, a finer grid for the density than usual and the PAW files Ge_GW, Si_GW and Sn_d. The Ge that gets a hole has Ge_d_GW instead, whose d shell is in the valence, both with the hole and without, but not in the relaxation or the table of atoms. The start is the lowest state of this charge in an earlier search of many sites, shapes and spins, in r²SCAN and HSE06. Its relaxation is in the meta-GGA r²SCAN, as a closed shell. That state's bonds, charges and core levels are used to choose at most three atoms, within 5.5 Å of the defect. On that structure, r²SCAN, the screened hybrid HSE06 and the GGA PBEsol give each one's binding energy as the difference of two total energies (ΔSCF), without and with a whole core hole. Its electron leaves the cell, the valence electrons relax, and the atoms and the other core electrons are held. The hole has no spin, and there is no spin–orbit coupling. Such an energy holds a constant of the PAW file, so only its shift is given, from a reference in the same supercell. Our own code aligns each cell with the perfect one by its far atoms' core levels, and takes out the potential of a charged defect's images, as Kumagai and Oba's point charges (Phys. Rev. B 89, 195205) in the crystal's calculated static permittivity. Bader charges are from critic2, with the smooth valence density summed in the whole density's basins, so they can differ from all-electron ones. The warm-ups start from neutral atoms' density, which in a charged cell draws a harmless warning from VASP's mixer (BRMIX).", "definitions": "A positive shift is to a higher binding energy. It's that between two peaks of one sample, with one Fermi level, in the limit of few defects. A defect that moves the Fermi level also moves all the peaks together, which isn't counted. A charged defect's own potential is counted, with no screening by free carriers or by a nearby defect of the other sign. The initial-state part is from the Kohn–Sham core level in the ground state, and the screening part is the rest, which is negative where the electrons screen the hole better than at the reference. The final state is the one that an SCF with a closed shell reached, and there are no satellites, widths or intensities. Few atoms lie beside a dilute defect, so a shift doesn't show that its peak could be seen. A small v is a vacancy.", "lab_check": "This method missed its lab check, whose mark was a mean miss of 25%. On 36 shifts of a host's atom with one or two known bonds changed, r²SCAN's mean miss was 0.63 eV, or 56% of the measured shifts' mean size (59% in HSE06 and 52% in PBEsol). Of the 34 that were measured at 0.3 eV or more, it gave 33 the right sign and 1 almost no shift, but it gave the smaller shift of Si–H in silicon the wrong sign. All are lines of O, C, Si, Ge or As, so no metal's line was checked, and none was measured at a lone defect in a bulk crystal. They are of the same bond at a surface, at an interface or in a film, where its strain, screening and charge differ. Our shift was too large in 13 of the 14 where our defect was charged (mostly O–H), and too small in 15 of the 22 where it was neutral. On 6 shifts between two forms of a guest, mostly in heavily doped or implanted samples, r²SCAN's mean miss was 2.55 eV (89%), with every sign right. Most of that miss is from two shifts in SiO₂ between forms of opposite charge, which it made about 2.5 times too large.", "known_error": "In our tests in r²SCAN, a cell about twice as large moved 35 shifts at 16 charged defects by a mean 0.02 eV (1.5% of their mean size) and at most 0.08, and 12 shifts at 6 neutral ones by a mean 0.04 eV (6%) and at most 0.15, at a deep defect in silicon. A cutoff of 600 eV with harder PAW files for the light elements moved 20 shifts by a mean 0.01 eV (0.7%). Like atoms' core levels in the perfect cells differ by up to 0.04 eV, and mostly by under 0.01, so a shift of under 0.1 eV means little. Searching 61 defects again, with three times the random moves, found a lower state at 7 of their 183 stable charges (4%).", "notes": ["With one k-point, atoms that should be alike beside a deep defect in silicon can differ in their places and shifts, and the most shifted of them is the one given. This host's narrow gap probably gives it the same error.", "In our tests on a few gas molecules, the frozen core of this PAW file for Si made Si 2p shifts about 10% larger than all-electron ΔSCF's in PySCF with bonds to F or Cl, and about 20% with bonds to O."], "lines": [{"line": "Si 2p", "atom": "Si1", "which": "the defect's own Si", "neighbours_in_r²SCAN": "3 Ge at 2.39 Å and 1 Sn at 2.55 Å", "Bader_charge_in_r²SCAN_e": 0.22, "against": "the line of Si_Ge(0) in the same crystal", "shift_eV": {"r²SCAN": -0.15, "HSE06": -0.15, "PBEsol": -0.13}, "agreement_between_methods": "The three methods agree on the sign. They span 0.02 eV, or 14% of their mean size.", "parts_in_r²SCAN_eV": {"initial_state": -0.14, "screening": -0.01}, "alignment_and_images_included_in_r²SCAN_eV": 0.03, "reference_sites_in_r²SCAN": [{"neighbours": "4 Ge at 2.41 Å", "Bader_charge_e": 0.35}]}, {"line": "Sn 3d", "atom": "Sn2", "which": "the defect's own Sn", "neighbours_in_r²SCAN": "1 Si at 2.55 Å and 3 Ge at 2.58 Å", "Bader_charge_in_r²SCAN_e": 0.28, "against": "the line of Sn_Ge(0) in the same crystal", "shift_eV": {"r²SCAN": 0.0, "HSE06": 0.0, "PBEsol": 0.0}, "agreement_between_methods": "The three methods agree that it's within 0.1 eV of zero. They span 0.00 eV.", "parts_in_r²SCAN_eV": {"initial_state": -0.01, "screening": 0.01}, "alignment_and_images_included_in_r²SCAN_eV": 0.0, "reference_sites_in_r²SCAN": [{"neighbours": "4 Ge at 2.58 Å", "Bader_charge_e": 0.32}]}, {"line": "Ge 2p", "atom": "Ge6", "which": "the Ge whose bonds the defect changes most, or one of several such, which is on or near a site of its own, 2.6 Å from the nearest part of the defect", "neighbours_in_r²SCAN": "3 Ge at 2.44 Å and 1 Sn at 2.58 Å", "Bader_charge_in_r²SCAN_e": -0.1, "against": "the line of Ge in the perfect crystal", "shift_eV": {"r²SCAN": -0.11, "HSE06": -0.11, "PBEsol": -0.09}, "agreement_between_methods": "The three methods don't settle the sign, as at least one is within 0.1 eV of zero. They span 0.02 eV, or 19% of their mean size.", "parts_in_r²SCAN_eV": {"initial_state": -0.08, "screening": -0.03}, "alignment_and_images_included_in_r²SCAN_eV": 0.04, "reference_sites_in_r²SCAN": [{"neighbours": "4 Ge at 2.45 Å", "Bader_charge_e": 0.0}]}], "structure_in_r²SCAN": {"shape": "One Si lies on a 4-fold site of Ge, with 3 Ge at 2.39 Å and 1 Sn at 2.55 Å. One Sn lies on a 4-fold site of Ge, with 1 Si at 2.55 Å and 3 Ge at 2.58 Å. Those two atoms are 2.55 Å apart.", "largest_force_eV_per_Å": 0.02, "triplet_above_the_closed_shell_at_this_structure_and_k_point_eV": 0.69, "nearest_and_most_shifted_atoms": {"columns": "atom, x, y and z (Å from the defect's middle), Bader charge (e), and initial-state shift (eV; Ge 2p, Si 2p and Sn 3d) from its own site in the perfect crystal, or for one of the defect's own atoms from its reference. The initial-state shifts of Ge are rough here, with the d shell frozen, which has moved them by up to 0.6 eV, or more than their size", "rows": ["Si1 0.736 0.736 -0.736 +0.22 -0.14", "Sn2 -0.736 -0.736 0.736 +0.28 -0.01", "Ge3 2.074 2.074 0.731 -0.09 -0.04", "Ge4 -0.731 2.073 -2.074 -0.09 -0.04", "Ge5 2.074 -0.732 -2.074 -0.09 -0.04", "Ge6 -2.240 -2.241 -0.730 -0.10 -0.13", "Ge7 -2.241 0.730 2.241 -0.10 -0.13", "Ge8 0.730 -2.241 2.241 -0.10 -0.13", "Ge9 0.658 3.497 -3.498 +0.00 -0.01", "Ge10 3.498 3.498 -0.658 +0.00 -0.01", "Ge11 3.497 0.658 -3.498 +0.00 -0.01", "Ge12 -2.161 3.478 -0.655 +0.00 +0.03", "Ge13 3.478 0.654 2.162 +0.00 +0.03", "Ge14 0.655 3.478 2.162 +0.00 +0.03", "Ge15 3.478 -2.162 -0.655 +0.00 +0.03", "Ge16 -2.161 0.654 -3.478 +0.00 +0.03"]}, "references": {"Si_Ge(0)": "One Si lies on a 4-fold site of Ge, with 4 Ge at 2.41 Å.", "Sn_Ge(0)": "One Sn lies on a 4-fold site of Ge, with 4 Ge at 2.58 Å."}, "primitive_cell_Å": ["0.0000 2.8289 -2.8289", "-2.8285 -2.8288 0.0000", "0.0000 2.8289 2.8289"], "supercell_matrix": [[3, 6, 3], [3, 0, 3], [3, 0, -3]], "nearest_image_Å": 17}, "run_times": ["r²SCAN relaxation in VASP, with core levels and a triplet's single point, 3 runs (216 atoms): 640 to 894 s each on 16 vCPUs (AMD EPYC).", "r²SCAN relaxation of the perfect cell in VASP, with core levels (216 atoms): 403 s on 16 vCPUs (AMD EPYC).", "r²SCAN single point in VASP, and its Bader charges in critic2, 4 runs (216 atoms): 746 to 1,007 s each on 16 vCPUs (AMD EPYC).", "r²SCAN single points without a core hole and with each, in VASP, from a semilocal warm-up, 5 runs (216 atoms): 1,013 to 2,008 s each on 16 vCPUs (AMD EPYC).", "HSE06 single point without a core hole, in VASP, from a semilocal warm-up, 6 runs (216 atoms): 1,335 to 2,384 s each on 16 vCPUs (AMD EPYC, Intel Xeon).", "HSE06 single point with a core hole, in VASP, from a semilocal warm-up, 6 runs (216 atoms): 1,423 to 2,809 s each on 16 vCPUs (AMD EPYC, Intel Xeon).", "PBEsol single points without a core hole and with each, in VASP, from a semilocal warm-up, 5 runs (216 atoms): 281 to 472 s each on 16 vCPUs (AMD EPYC).", "PBEsol single point without a core hole, in VASP, from a semilocal warm-up (216 atoms): 180 s on 16 vCPUs (AMD EPYC)."]}